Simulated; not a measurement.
{"formula": "HgGa4As4Se", "space_group": "R3m", "property": "quasiparticle band gap", "method": {"name": "G₀W₀ from r²SCAN, without phonons or spin–orbit coupling, but for the values that name the coupling", "program": "dft", "known_error": "In our tests on 16 semiconductors with heavy atoms, none an oxide, G₀W₀ from r²SCAN missed the measured band gap by 0.2 eV on average without spin–orbit coupling, and by 0.13 with it."}, "notes": ["For the gap with spin–orbit coupling, each band edge is moved as the coupling moves it in r²SCAN.", "The DFT code gives the quasiparticle levels, and our own scripts extrapolate them in plane waves and k-points and interpolate them onto a denser mesh of k-points."], "values": {"band_gap_eV": 0.99, "gap_type": "direct", "valence_top_at": "Γ", "conduction_bottom_at": "Γ", "least_direct_gap_eV": 0.99, "numerical_error_eV": 0.06, "quasiparticle_weight_at_valence_top": 0.75, "quasiparticle_weight_at_conduction_bottom": 0.77, "gap_between_the_same_states_in_r²SCAN_eV": 0.58, "gap_between_the_same_states_with_bare_exchange_eV": 5.8, "band_gap_with_spin_orbit_eV": 0.88, "least_direct_gap_with_spin_orbit_eV": 0.88}, "structure": {"cell": {"a": 4.026, "c": 50.365}, "sites": [["Hg", "3a", 0, 0, 0], ["Ga", "3a", 0, 0, 0.1949], ["Ga", "3a", 0, 0, 0.3992], ["Ga", "3a", 0, 0, 0.5925], ["Ga", "3a", 0, 0, 0.7971], ["As", "3a", 0, 0, 0.0503], ["As", "3a", 0, 0, 0.2436], ["As", "3a", 0, 0, 0.4479], ["As", "3a", 0, 0, 0.8457], ["Se", "3a", 0, 0, 0.6402]], "relaxed_in": "r²SCAN+rVV10", "starting_structure": "a calculated one, made by putting other elements into a structure from the Materials Project or the Crystallography Open Database and relaxing it with the learned potential PET-OMat"}, "ground_state": {"method": "r²SCAN+rVV10", "program": "dft", "energy_above_hull_meV_per_atom": 17, "band_gap_eV": 0.56, "band_gap_with_spin_orbit_eV": 0.45, "magnetic_order": "none"}, "notes_on_the_results": {"notes": ["G₀W₀ starts from r²SCAN without rVV10, whose gap on this structure is 0.58 eV.", "On 49 k-points, with the screening and the empty bands cut off at 100 eV, G₀W₀'s gap is an unconverged 1.04 eV. Extrapolating the mesh, from 25 and 49 points, changes that by +0.02 eV. Extrapolating the basis, by runs with harder PAW files and cutoffs of up to 260 eV on a coarser mesh, and by a remainder that is fitted to higher cutoffs in small cells, changes it by −0.06 eV. The numerical error is about ±0.06 eV, mostly from the basis."]}, "run_times": {"this_property": ["G₀W₀@r²SCAN quasiparticle energies with their ground state, 4 runs (10 atoms): from 11 s (4 k-points, 609 bands, 100 eV screening cutoff) to 58 s (4 k-points, 1,224 bands, 165 eV screening cutoff) on 4 vCPUs (AMD EPYC), summing to 2.6 min.", "G₀W₀@r²SCAN quasiparticle energies with their ground state, 2 runs (10 atoms): 35 s (49 k-points, 609 bands, 100 eV screening cutoff) and 40 s (4 k-points, 2,333 bands, 260 eV screening cutoff) on 16 vCPUs (AMD EPYC).", "r²SCAN+rVV10 single point with band energies (10 atoms, 121 k-points, bands at 7 k-points): 14 s on 4 vCPUs (AMD EPYC).", "r²SCAN single point, 2 runs (10 atoms): 11 s (49 k-points) and 15 s (196 k-points) on 4 vCPUs (AMD EPYC).", "r²SCAN single point with band energies (10 atoms, 121 k-points, bands at 88 k-points): 20 s on 16 vCPUs (AMD EPYC).", "r²SCAN single point with band energies (10 atoms, 121 k-points, bands at 3 k-points): 15 s on 4 vCPUs (AMD EPYC).", "r²SCAN+SOC single point with band energies (10 atoms, 100 k-points, with a search for the band edges over many further k-points): 22 s on 16 vCPUs (AMD EPYC).", "Together these used 45 vCPU-minutes."]}}